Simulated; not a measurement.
{"material": "amorphous Co₇₃Nb₁₄Fe₁₃", "nominal_atomic_percent": {"Co": 73.0, "Fe": 13.0, "Nb": 14.0}, "how_its_cells_were_made": "The learned potential PET-OMat-S 1.0 cooled 4 melts of about 100 atoms (starting temperature 1800 to 2000 K) at 14 to 130 K/ps, with its pressure corrected to DFT's, to 45% of their starting temperature, and then to 300 K in a few ps. VASP, in r²SCAN at one k-point, with collinear spin from a ferromagnetic start, then relaxed each glass's atoms and volume at 0 K. So fast a quench leaves more disorder than a real glass has, and the composition may really crystallise or unmix.", "cell": "Number 3 of 3. One cell's values scatter about the glass's.", "atoms_in_the_cell": {"Co": 72, "Fe": 13, "Nb": 14}, "structure": {"method": "A learned potential's quench, relaxed in r²SCAN by VASP.", "cubic_cell_side_angstrom": 10.608, "positions_angstrom": {"Co": [[9.35, 1.47, 4.2], [8.73, 3.29, 6.0], [1.43, 1.64, 8.03], [6.52, 5.44, 2.81], [5.68, 2.74, 3.08], [6.58, 9.46, 5.59], [3.01, 7.45, 6.75], [5.8, 4.22, 0.6], [8.65, 8.63, 2.1], [4.36, 2.77, 5.4], [3.77, 0.33, 8.24], [8.5, 4.85, 7.74], [0.48, 5.95, 8.23], [7.56, 7.54, 4.15], [2.15, 4.14, 3.94], [0.12, 3.98, 7.19], [5.63, 1.03, 6.85], [2.36, 6.28, 2.08], [2.58, 10.4, 4.02], [2.21, 4.13, 8.26], [8.07, 8.7, 9.93], [2.05, 2.83, 1.64], [0.9, 6.47, 10.56], [2.75, 6.29, 8.87], [7.49, 5.03, 4.95], [2.93, 8.49, 2.75], [0.34, 1.32, 10.51], [8.5, 9.8, 4.06], [6.76, 2.45, 5.18], [10.46, 1.83, 6.35], [8.34, 0.91, 9.91], [1.2, 1.76, 4.2], [5.14, 4.71, 4.65], [2.15, 9.6, 7.14], [4.98, 0.49, 4.68], [0.01, 2.23, 2.34], [0.19, 10.13, 2.9], [1.99, 3.1, 6.03], [8.99, 6.04, 3.08], [3.86, 2.6, 7.67], [9.57, 4.97, 9.8], [0.79, 3.61, 9.97], [4.86, 9.14, 7.15], [3.18, 6.32, 4.45], [7.1, 10.14, 8.1], [9.39, 7.39, 8.58], [3.49, 8.61, 9.07], [2.99, 0.91, 6.02], [7.66, 2.02, 7.71], [10.48, 3.89, 4.57], [4.17, 10.59, 10.5], [3.39, 2.0, 3.43], [2.25, 8.33, 0.48], [9.27, 6.91, 0.58], [8.8, 8.8, 6.33], [9.98, 8.07, 4.26], [2.75, 4.61, 0.13], [0.71, 6.07, 3.89], [6.93, 2.15, 1.14], [7.49, 3.5, 9.62], [4.36, 2.33, 0.99], [1.17, 8.16, 8.86], [8.97, 0.66, 1.84], [1.48, 5.62, 6.06], [4.61, 8.86, 1.25], [4.86, 0.47, 2.29], [1.85, 10.35, 9.54], [1.71, 8.13, 4.72], [4.07, 8.82, 4.92], [0.44, 7.92, 6.7], [4.97, 6.72, 8.14], [5.99, 9.13, 3.29]], "Fe": [[2.83, 2.14, 9.9], [8.18, 0.55, 6.03], [5.73, 8.68, 9.53], [4.56, 4.37, 9.2], [8.02, 4.97, 1.06], [9.68, 2.54, 8.69], [7.16, 7.77, 7.55], [3.71, 5.02, 6.62], [9.18, 2.83, 0.56], [6.83, 7.38, 1.33], [4.85, 7.06, 2.99], [7.05, 0.81, 3.39], [0.44, 7.71, 2.18]], "Nb": [[8.24, 3.42, 3.1], [9.93, 10.24, 8.22], [7.1, 6.12, 9.54], [4.41, 6.61, 0.21], [2.25, 0.33, 1.49], [5.69, 1.74, 9.44], [9.4, 6.21, 5.88], [4.03, 4.51, 2.4], [6.83, 10.19, 0.87], [0.22, 4.74, 1.77], [0.29, 10.23, 5.45], [6.19, 4.1, 7.16], [5.64, 6.89, 5.62], [10.32, 9.4, 0.24]]}}, "density": {"method": "The volume that VASP's r²SCAN gave after the learned potential's quench.", "known_error": "Against 31 measured amorphous metals it was 3% high on average, and its root-mean-square error in a change was 9%.", "g_per_cm3": 8.72}}